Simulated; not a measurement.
{"formula": "CaSnO2S", "space_group": "P4mm", "property": "Bader charges", "method": {"name": "r²SCAN, with Bader's analysis of the density", "program": "our DFT code", "known_error": "In our tests on over 100 crystals, our DFT code's and VASP's mean charges of an element differed by 0.01 e in the median, and by about 0.3 e at most, in perchlorates, where our DFT code's match a calculation with all the electrons."}, "notes": ["A Bader charge is not an oxidation state: in a salt it's usually smaller, and in an alloy it also counts how the atoms share the space.", "Our own script averages the atoms' charges, and gives any maximum of the density on a bond between two like atoms of a non-metal or metalloid to those atoms.", "The values leave out spin–orbit coupling.", "The remaining notes are on the crystal's structure and ground state.", "The gap in r²SCAN is typically 20 to 30% too narrow, by our tests."], "structure": {"cell": {"a": 3.842, "c": 5.791}, "sites": [["Ca", "1a", 0, 0, 0], ["Sn", "1b", 0.5, 0.5, 0.3708], ["O", "2c", 0.5, 0, 0.2438], ["S", "1b", 0.5, 0.5, 0.7784]], "relaxed_in": "r²SCAN", "starting_structure": "a calculated one from the Open Quantum Materials Database"}, "values": {"mean_charges_e": {"Ca": 1.58, "Sn": 2.31, "O": -1.35, "S": -1.19}, "mean_basin_volumes_Å3": {"Ca": 12.4, "Sn": 13.1, "O": 14.1, "S": 31.6}}, "ground_state": {"method": "r²SCAN", "program": "our DFT code", "energy_above_hull_meV_per_atom": 22, "magnetic_order": "none"}, "run_times": {"this_property": ["Our DFT code, r²SCAN single point with Bader charges (5 atoms, 490 k-points): 7 s on 4 vCPUs (AMD EPYC)."]}}